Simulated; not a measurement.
{"formula": "Nb3V3Sb2", "space_group": "Pmm2", "property": "optical response and colour of a metal", "method": {"name": "r²SCAN", "program": "dft", "known_error": "In our tests on 21 metals, its reflectance near 633 nm missed the measured one by 4 percentage points in the median, but by 19 to 28 in copper, TiN and AuAl₂, and in an earlier test by 38 in VN."}, "notes": ["The spectrum is that of independent particles, without local fields or spin–orbit coupling. The free electrons' damping isn't calculated, but taken as 0.1 eV. The transitions between bands are smeared by 0.1 eV, and their lifetimes, which would smooth peaks and dips, are left out.", "A reflectance is a flat surface's at normal incidence, and the colour is that of its mirror reflection in daylight. They and ε are means over polarisations. The film is free-standing and has that mean ε, and the sunlight is AM1.5G. The sphere is far smaller than the wavelength, and a value for a range is a mean over photon energy.", "The lowest plasmon is taken as the first energy at which ε₁ rises through zero with an ε₂ under 2, or under 5 if that zero is sharp. The strongest peak of energy loss can lie far higher. Over 8 eV ε₁ often grazes zero, so the plasmon can be many eV wide, and another zero could have counted. Its energy hasn't been tested against measurement."], "structure": {"cell": {"a": 5.09, "b": 5.163, "c": 5.097}, "sites": [["Nb", "1a", 0, 0, 0], ["Nb", "2h", 0.5, 0.2504, 0.2468], ["V", "1a", 0, 0, 0.4985], ["V", "2f", 0.2536, 0.5, 0.7567], ["Sb", "1b", 0, 0.5, 0.2635], ["Sb", "1c", 0.5, 0, 0.7424]], "relaxed_in": "r²SCAN", "starting_structure": "a calculated one from the Open Quantum Materials Database"}, "values": {"unscreened_plasma_energy_of_free_electrons_eV": 2.16, "polarisation_of_plasmon_and_onset": "none, as they are those of the mean ε", "lowest_plasmon_eV": 20.17, "interband_onset_eV": null, "reflectance_percent": {"450 nm": 57, "550 nm": 60, "633 nm": 61, "650 nm": 61}, "permittivity_at_633_nm": {"ε1": 0.53, "ε2": 32}, "interband_ε2": {"0.5 eV": 85, "0.75 eV": 55, "1 eV": 42, "1.25 eV": 46, "1.5 eV": 38, "2 eV": 32, "3 eV": 19, "5 eV": 8.3}, "colour_CIELAB": {"L*": 82, "a*": 0, "b*": 3, "C*": 3}, "sunlight_absorbed_by_an_opaque_piece_percent": 39, "daylight_through_a_10_nm_film_percent": 15, "width_of_hyperbolic_range_eV": 0.0, "absorption_of_a_small_sphere_in_water_um2_per_um3": {"400 to 700 nm": 11, "700 to 1350 nm": 3.4}, "mean_interband_ε2_from_800_to_2500_nm": 50}, "ground_state": {"method": "r²SCAN", "program": "dft", "energy_above_hull_meV_per_atom": 68, "magnetic_order": "none"}, "notes_on_the_results": {"notes": ["The free electrons' plasma energy is 2.16 eV (2.1 along a, 2.2 along b and 2.1 along c). The mean ε₁ first rises through zero at 0.25 eV, but with an ε₂ of 177 that is too damped to count as a plasmon. The lowest zero that is sharp, or has little loss, is the plasmon at 20.17 eV.", "Up to 8 eV, the mean ε₂ of the transitions between bands has a local peak of 11 at 6.3 eV. It is already over 1 at 0.3 eV, the lowest energy that is looked at, so no onset is given. A clear window, in which it stays under 1 just above the plasmon, is looked for only where the plasmon lies under 5 eV.", "At 633 nm, by axis, ε is −0.64 + 28i along a, 0.34 + 36i along b and 1.9 + 33i along c. Depending on the polarisation, it reflects 59% along a, 63% along b and 61% along c, a contrast of 3 points by the unrounded values.", "The absorption of a small sphere of it in water has no strong, clear peak between 0.5 and 5 eV, but rises to 63 μm² per μm³ by 5 eV. The sphere's plasmon needs ε₁ near −3.5 and a small ε₂.", "From 2.56 eV to 2.85 eV, ε₁ is negative for one polarisation and positive for another, and that is the widest of several such stretches. But to count as hyperbolic it has to be larger in size than ε₂ in both, and no such range is 0.05 eV wide. Within that stretch it comes nearest at 2.72 eV, where ε is 1.5 + 20i along a, −5.9 + 22i along b and −2.9 + 20i along c."]}, "run_times": {"this_property": ["r²SCAN single point with independent-particle optics (8 atoms, 432 k-points, 128 bands, k·p interpolation between the k-points): 2.2 min on 4 vCPUs (Intel Xeon)."]}}